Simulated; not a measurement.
{"formula": "CdH10C8O12", "space_group": "P-1", "property": "band gap under pressure", "method": {"name": "r²SCAN+rVV10, from cells of slightly less and more volume with the shape and atoms relaxed, at 0 K", "program": "dft", "known_error": "In our tests of r²SCAN on nine mostly stiff crystals without moments, the gap's dE/d ln V was on average 1.0 eV from the measured one and its dE/dP 7 meV per GPa, though a soft crystal's error per GPa can be many times that."}, "notes": ["Its molecules, chains or layers are only weakly bound to one another, so the modulus, and any slope per GPa, is rough.", "The remaining notes are on the crystal's structure and ground state.", "The gap in r²SCAN+rVV10 is typically 20 to 30% too narrow, by our tests."], "structure": {"cell": {"a": 5.068, "b": 7.421, "c": 8.93, "alpha": 65.31, "beta": 77.41, "gamma": 75.08}, "sites": [["Cd", "1a", 0, 0, 0], ["H", "1b", 0, 0, 0.5], ["H", "1g", 0, 0.5, 0.5], ["H", "2i", 0.0888, 0.3935, 0.8634], ["H", "2i", 0.1863, 0.3035, 0.0394], ["H", "2i", 0.2453, 0.8157, 0.2889], ["H", "2i", 0.4709, 0.7629, 0.1517], ["C", "2i", 0.3211, 0.3138, 0.2885], ["C", "2i", 0.3662, 0.3311, 0.4389], ["C", "2i", 0.3688, 0.8002, 0.5623], ["C", "2i", 0.4095, 0.8242, 0.709], ["O", "2i", 0.1342, 0.3759, 0.1996], ["O", "2i", 0.1994, 0.2734, 0.9392], ["O", "2i", 0.1818, 0.8765, 0.4659], ["O", "2i", 0.228, 0.4145, 0.5365], ["O", "2i", 0.2723, 0.7822, 0.191], ["O", "2i", 0.2849, 0.9287, 0.7892]], "relaxed_in": "r²SCAN+rVV10", "starting_structure": "a measured one from the Crystallography Open Database"}, "values": {"gap_slope_with_pressure_meV_per_GPa": -71.6, "gap_slope_with_log_volume_eV": 1.59, "least_direct_gap_slope_with_log_volume_eV": 1.43, "hydrostatic_bulk_modulus_GPa": 22.3}, "ground_state": {"method": "r²SCAN+rVV10", "program": "dft", "energy_above_hull_meV_per_atom": 201, "band_gap_eV": 3.04, "magnetic_order": "none"}, "notes_on_the_results": {"notes": ["With 2% less and more volume (steps of 0.02 in ln V), and the shape and atoms relaxed, the pressure changes by +0.48 and −0.41 GPa, which is a bulk modulus of 22.3 GPa. Each 1% of volume changes a by 0.37%, b by 0.47% and c by 0.14%, and the angles too.", "The r²SCAN+rVV10 gap changes by −33 meV when squeezed and by +31 meV when stretched, so dE/d ln V is 1.59 eV and dE/dP is −71.6 meV per GPa.", "The least direct gap changes by −29 meV when squeezed and by +28 meV when stretched, so its dE/d ln V is 1.43 eV and its dE/dP is −64.3 meV per GPa.", "The remaining notes are on the crystal's structure and ground state.", "Its volume ends 6% smaller than in the measured structure from which it began. The calculation leaves out thermal and zero-point expansion."]}, "run_times": {"this_property": ["r²SCAN+rVV10 relaxation in a fixed cell, 9 runs (31 atoms, 150 k-points): from 11 s (1 step) to 49 s (7 steps) on 16 vCPUs (AMD EPYC), summing to 4.4 min.", "r²SCAN+rVV10 single point with band energies, 3 runs (31 atoms, 36 k-points, bands at 83 k-points): 8 to 11 s each on 16 vCPUs, summing to 28 s.", "Together these used 77 vCPU-minutes."]}}